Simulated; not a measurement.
{"formula": "InSe", "space_group": "P-6m2", "property": "thermal expansion", "method": {"name": "the quasi-harmonic approximation to first order (Grüneisen's relation), by finite displacements in r²SCAN+rVV10", "program": "The DFT code for the forces and stresses, with our own scripts for the phonons and their sums", "known_error": "In our test of r²SCAN+rVV10 on four simple layered crystals whose results were settled, none of them a halide, a metal or a magnet, the mean coefficient was up to 15% from the measured one, and an axis's up to a third."}, "notes": ["Wavevectors q are in the reciprocal axes of the conventional cell."], "caution": "The crystal's structure or ground state is in some doubt; see the notes after the results.", "structure": {"cell": {"a": 4.019, "c": 16.836}, "sites": [["In", "2g", 0, 0, 0.0827], ["In", "2h", "1/3", "2/3", 0.4173], ["Se", "2g", 0, 0, 0.342], ["Se", "2i", "2/3", "1/3", 0.158]], "relaxed_in": "r²SCAN+rVV10", "starting_structure": "a calculated one from the Materials Project"}, "values": {"mean_linear_expansion_at_300_K_1e-6_per_K": null}, "ground_state": {"method": "r²SCAN+rVV10", "program": "dft", "energy_above_hull_meV_per_atom": 0, "magnetic_order": "none"}, "notes_on_the_results": {"notes": ["The expansion isn't settled, since its modes vary too much over the zone: a set of wavevectors and a finer one give mean linear coefficients of 11.1 and 10.2 × 10⁻⁶/K, and differ by up to 4.4 along an axis. The numbers that follow may be far off, and aren't counted as results. The phonons are frozen waves at the 4 distinct wavevectors of a superlattice 16.1 Å across, in supercells of up to 32 atoms, with the crystal pulled and pushed by up to 0.8%. The modes that bend and part the layers lie in a small part of the zone, so our own scripts interpolate the force constants to a dense mesh, leaving out the long-range field of any polar mode. A superlattice 8.0 Å across was passed over, since it differs too much from the next. As a check, a set that samples the zone more coarsely (the 3 distinct wavevectors of a superlattice 12.1 Å across, in supercells of up to 24 atoms) gives a mean coefficient of 11.1 × 10⁻⁶/K and a mean Grüneisen parameter of 0.61. Along an axis the two sets' coefficients differ by up to 4.4 × 10⁻⁶/K.", "At 300 K the mean linear coefficient is 10.2 × 10⁻⁶/K: 8.4 across c and 13.6 along c. The mean coefficient is 7.6 at 100 K, 9.7 at 200 K, 10.3 at 400 K, 10.4 at 500 K, 10.5 at 700 K and 10.6 at 1000 K, and averages 10.5 from 300 to 1000 K. By 1300 K its length along an axis has changed by over 1.7%, beyond which this first-order theory isn't trusted. At face value, and if the crystal stays solid, it gives 10.6 at 1300 K. The modes and the stiffness are kept as at 0 K, so above 300 K a real crystal's coefficient usually rises further than these do.", "At 300 K the coefficient is the mean Grüneisen parameter, 0.56, times the heat capacity, 1.35 J/(K cm³), over three times the bulk modulus, 24.6 GPa by Reuss's bound, all at the volume that zero-point motion gives at 0 K. The first two multiply to the thermal pressure coefficient, by which the pressure rises at fixed volume: 0.75 MPa/K. The full quasi-harmonic approximation, which lets the crystal soften as it swells, gives 11.1 × 10⁻⁶/K, and in insulators tends to overshoot. Here the full approximation takes each frequency as a straight line in the strain. In our test on seven cubic crystals, a fifth to a third of its rise over the first-order value came from that simplification.", "The lowest third of the modes, at 53 cm⁻¹ on average and with 65% of their kinetic energy on In, have a Grüneisen parameter of 0.52, and add 3.3 × 10⁻⁶/K to the mean coefficient. For the middle third (140 cm⁻¹, 59% on Se) those are 0.57 and 3.5, and for the highest (200 cm⁻¹, 56% on Se) 0.58 and 3.4. In the coarser set of wavevectors the parameters differ from these by up to 0.14, and the frequencies by up to 2%. Modes with a negative Grüneisen parameter cancel 3% of what the rest adds. In the coarser set that share is 2%.", "If the cell were held, the thermal pressure would grow by 0.96 across c and 0.63 along c, in MPa/K. The compliances that turn that into strain, at the volume of 0 K, are S₁₁ + S₁₂ = 11.8, S₁₃ = −4.62 and S₃₃ = 35.5 per TPa.", "Zero-point motion changes the static crystal's volume by +0.30%, and warming to 300 K by a further +0.69%, which makes 29.73 Å³ per atom. That takes the bulk modulus from the static crystal's 25.2 GPa to 22.9. The heat capacity at 300 K is 24.0 J/(K·mol of atoms) at constant volume, and 24.1 at constant pressure.", "The calculated modes' frequencies follow, in cm⁻¹ at the volume of 0 K, with each one's Grüneisen parameter under an even pressure in brackets. At Γ: 2 × 18 (6.87), 32 (8.00), 2 × 37 (−0.54), 2 × 40 (0.62), 107 (0.63), 114 (1.47), 2 × 172 (0.52), 2 × 174 (0.67), 2 × 176 (0.52), 2 × 178 (0.66), 190 (0.30), 201 (0.52), 227 (0.48), 228 (0.51). At q = (1/4, 0, 0): 34 (0.99), 38 (2.04), 38 (−0.34), 42 (1.05), 55 (−0.39), 57 (0.12), 60 (−0.02), 66 (1.18), 78 (−0.10), 82 (0.58), 111 (0.80), 113 (0.99), 169 (0.68), 171 (0.83), 173 (0.57), 175 (0.74), 177 (0.58), 179 (0.72), 197 (0.40), 201 (0.41), 203 (0.56), 206 (0.55), 224 (0.49), 224 (0.50). At M: 47 (−0.57), 47 (−0.27), 50 (0.40), 50 (0.39), 59 (0.42), 62 (1.01), 63 (−0.49), 65 (−0.13), 93 (0.10), 96 (0.40), 130 (0.46), 132 (0.63), 174 (0.61), 177 (0.80), 178 (0.61), 181 (0.78), 188 (0.55), 189 (0.60), 191 (0.72), 192 (0.57), 193 (0.68), 194 (0.65), 228 (0.55), 228 (0.57). At q = (1/4, 1/4, 0): 45 (−0.29), 47 (0.27), 51 (−0.05), 57 (1.37), 71 (0.08), 72 (0.36), 81 (−0.07), 82 (0.03), 90 (0.04), 92 (0.36), 122 (0.52), 124 (0.70), 175 (0.68), 176 (0.78), 182 (0.68), 183 (0.76), 186 (0.64), 188 (0.73), 192 (0.53), 192 (0.52), 195 (0.68), 196 (0.65), 223 (0.55), 224 (0.57).", "In DFT the crystal has no imaginary mode at the wavevectors that were calculated for these numbers, at the volume that it has at rest. It is stable throughout the zone in the learned potentials PET-OMAD, PET-MAD and PET-OMat, on structures that the potentials relaxed and DFT didn't. Left out are defects, melting and other changes of phase, and any anharmonicity beyond the modes' shift with strain.", "A separate calculation of its harmonic spectrum, by frozen waves, found no imaginary mode at its own wavevectors.", "The remaining notes are on the crystal's structure and ground state.", "At its size, the gap in r²SCAN+rVV10 is typically 20 to 40% too narrow, by our tests, and can be under half the real one."]}, "run_times": {"this_property": ["The learned potential PET-OMAD, relaxation, and quasi-harmonic phonons in supercells (8-atom unit cell): 2.2 min on 4 vCPUs (AMD EPYC).", "The learned potential PET-MAD, relaxation, and quasi-harmonic phonons in supercells (8-atom unit cell): 2.8 min on 4 vCPUs (AMD EPYC).", "The learned potential PET-OMat, relaxation, and quasi-harmonic phonons in supercells (8-atom unit cell): 2.5 min on 4 vCPUs (AMD EPYC).", "r²SCAN+rVV10 single point, 18 runs (8 atoms, 300 k-points): 14 to 25 s each on 4 vCPUs (AMD EPYC), summing to 6.1 min.", "r²SCAN+rVV10 single point, 208 runs: from 13 s (8 atoms, 240 k-points) to 2.3 min (32 atoms, 64 k-points) on 16 vCPUs (AMD EPYC), summing to 3.4 h.", "Together these used 55 vCPU-hours."]}}